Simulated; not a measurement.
{"formula": "PuPd2Si2", "space_group": "I4/mmm", "property": "a calculation that gave no result", "of": {"calculation": "a slab", "settings": {"faces": 3, "most_electrons": 2100, "hybrid_electrons": 1200, "states": true, "thickness": 12, "hybrid": false}, "face": "(0 0 1)", "cut": "3 of 3"}, "method": {"name": "a slab, for the crystal as relaxed in r²SCAN", "program": "dft"}, "notes": ["The remaining notes are on the crystal's structure and ground state.", "A partly filled 5f shell has several states in r²SCAN, and a calculation can end in one that is up to 0.1 eV per atom above the lowest, with another gap and another ranking of the magnetic orders. In our tests, r²SCAN's volumes for metals with moments on plutonium ran from 6% too small to 10% too large.", "The ground state's moments on plutonium are the spins alone, without the orbital moments that spin–orbit coupling brings. The real moments on plutonium, and their order, may be quite different, and in many such metals they vanish.", "DFT can miss strong correlation in the 5f bands of plutonium, so the real states at the Fermi level may be quite different.", "r²SCAN can give a metal moments that are too large, or that the real one lacks, and can choose the wrong order."], "caution": "The crystal's structure or ground state is in some doubt; see the notes after the results.", "structure": {"cell": {"a": 4.138, "c": 10.077}, "sites": [["Pu", "2a", 0, 0, 0], ["Pd", "4d", 0, 0.5, 0.25], ["Si", "4e", 0, 0, 0.3843]], "relaxed_in": "r²SCAN", "starting_structure": "a calculated one from the Materials Project"}, "ground_state": {"method": "r²SCAN", "program": "dft", "energy_above_hull_meV_per_atom": 0, "magnetic_order": "antiferromagnetic"}, "notes_on_the_results": {"notes": ["The slab of (0 0 1) gave no values. The electrons did not reach self-consistency.", "The remaining notes are on the crystal's structure and ground state.", "In its magnetic order, a distortion strains the crystal by up to 0.3% and shifts atoms by up to 0.03 Å, which is averaged out in the structure that is given.", "Spin–orbit coupling takes the ground state's density of states at the Fermi level from 0.85 to 0.67 per eV per atom. So large a change may come from a sharp peak, and is then unreliable."]}, "run_times": {"this_calculation": ["The learned potential PET-OMat, first guess at the structure, which DFT may not use (10 atoms): 10 s on 4 vCPUs (AMD EPYC).", "The learned potential PET-OMat, screening and relaxations of candidate slabs, 4 runs (at most 96 atoms): from 36 s (1 face) to 1.9 min (12 faces) on 16 vCPUs, summing to 4.2 min.", "r²SCAN relaxation in a fixed cell, with its SCF unconverged, 6 runs (spin-polarised, cell with vacuum): from 9.3 min (20 atoms, 45 k-points) to 2.3 h (60 atoms, 25 k-points) on 16 vCPUs (AMD EPYC), summing to 6.7 h.", "r²SCAN relaxation in a fixed cell, with its SCF unconverged (60 atoms, 27 k-points, spin-polarised, cell with vacuum): 55 min on 32 vCPUs (Intel Xeon).", "r²SCAN relaxation in a fixed cell, 2 runs (spin-polarised, cell with vacuum): 40 min (20 atoms, 45 k-points, 5 steps) and 2.0 h (40 atoms, 35 k-points, 4 steps) on 32 vCPUs.", "r²SCAN relaxation in a fixed cell, 2 runs (spin-polarised, cell with vacuum, 4 steps): 15 min (20 atoms, 81 k-points) and 31 min (30 atoms, 45 k-points) on 16 vCPUs (AMD EPYC).", "r²SCAN single point, with its SCF unconverged, 4 runs (spin-polarised, cell with vacuum): from 15 min (20 atoms, 196 k-points) to 40 min (40 atoms, 70 k-points) on 16 vCPUs, summing to 98 min.", "r²SCAN single point, 5 runs (spin-polarised): from 9.8 min (10 atoms, 1,764 k-points) to 73 min (30 atoms, 98 k-points, cell with vacuum) on 32 vCPUs, summing to 2.7 h.", "r²SCAN single point, 3 runs (spin-polarised): from 3.7 min (10 atoms, 1,274 k-points) to 11 min (20 atoms, 630 k-points) on 16 vCPUs (AMD EPYC), summing to 23 min.", "r²SCAN relaxation in a fixed cell, out of memory (60 atoms, 25 k-points, spin-polarised, cell with vacuum): 6 s on 32 vCPUs (AMD EPYC).", "Together these used 353 vCPU-hours."]}}